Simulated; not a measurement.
{"formula": "YTaO4", "space_group": "P2/c", "property": "the gap in a hybrid made for molecules, with unscreened exchange at long range", "method": {"name": "a long-range corrected hybrid, starting from the crystal as relaxed in r²SCAN", "program": "dft", "settings": {"hybrid": "CAM-B3LYP"}, "run_in": "CAM-B3LYP", "as_run": ["The DFT code calculated the crystal as relaxed in r²SCAN, with no atom moved, in CAM-B3LYP, which has 19% exact exchange at short range and 65% at long range, with parameters fitted to molecules."], "in_general": "CAM-B3LYP (Yanai et al., 2004) and LC-ωPBE (Vydrov and Scuseria, 2006) lack a crystal's screening. Spin–orbit coupling and zero-point motion are left out. Allowing for those, in our tests CAM-B3LYP's gaps were 1 to 3 eV too wide in semiconductors and main-group oxides, and LC-ωPBE's 4 to 5, reaching 5 and 7 with partly filled d shells. CAM-B3LYP was within about 1 eV in alkali halides and alkaline-earth fluorides. The DFT code gives the levels and the moments. Our own scripts find the band edges, taking levels between the k-mesh's points from a like hybrid of shorter range."}, "notes": ["The DFT code calculated the crystal as relaxed in r²SCAN, with no atom moved, in CAM-B3LYP, which has 19% exact exchange at short range and 65% at long range, with parameters fitted to molecules."], "structure": {"cell": {"a": 5.115, "b": 5.459, "c": 5.305, "beta": 96.46}, "sites": [["Y", "2e", 0, 0.234, 0.25], ["Ta", "2f", 0.5, 0.6947, 0.25], ["O", "4g", 0.2512, 0.0841, 0.5994], ["O", "4g", 0.2683, 0.4367, 0.9925]], "relaxed_in": "r²SCAN", "starting_structure": "a measured one from the Crystallography Open Database"}, "values": {"band_gap_by_CAM-B3LYP_in_eV": 8.94}, "notes_on_the_results": {"notes": ["Band gap (CAM-B3LYP): 8.94 eV, indirect, from Γ to a point near k = (0.34, 0.5, 0.36). The least direct gap is 9.37 eV, at a point near k = (0.27, 0.29, 0.29). r²SCAN's own gap is 4.59 eV, and its least direct gap is 4.98 eV. Here k is in the reciprocal axes of the conventional cell."]}, "run_times": {"this_calculation": ["CAM-B3LYP single point (12 atoms, 40 k-points): 48 s on 16 vCPUs (AMD EPYC).", "The DFT code, double-range-separated hybrid single point with band energies (12 atoms, 40 k-points, bands at 8 k-points): 82 s on 16 vCPUs (Intel Xeon).", "Together these used 35 vCPU-minutes."]}}